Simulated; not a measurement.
{"formula": "CdGeP2", "space_group": "I-42d", "property": "piezoelectric response", "method": {"name": "r²SCAN, from the Berry phases and stresses of strained cells, the Born charges and the vibrations at Γ, at 0 K", "program": "dft", "known_error": "In our tests of r²SCAN on three crystals like wurtzite, d₃₃ was 2 to 20% from the measured one, and a soft crystal's coefficients, or those whose electrons' and atoms' parts largely cancel, can be much further off."}, "notes": ["The coefficients are the independent ones of one domain, in Voigt's notation, with x along a and y in the plane of a and b. e is for a held strain, and d for a free crystal.", "The remaining notes are on the crystal's structure and ground state.", "The gap in r²SCAN is typically 20 to 30% too narrow, by our tests."], "caution": "Some of these results are doubtful; see the notes after them.", "structure": {"cell": {"a": 5.76, "c": 10.828}, "sites": [["Cd", "4a", 0, 0, 0], ["Ge", "4b", 0, 0, 0.5], ["P", "8d", 0.2834, 0.25, 0.125]], "relaxed_in": "r²SCAN", "starting_structure": "a measured one from the Crystallography Open Database"}, "values": {"largest_longitudinal_e_C_per_m2": 0.07, "largest_longitudinal_d_pC_per_N": 0.7, "largest_shear_d_pC_per_N": 2.4, "size_of_hydrostatic_d_pC_per_N": 0.0, "largest_longitudinal_g_mV_m_per_N": 5.9, "largest_thickness_coupling_k2_percent": 0.0, "largest_shear_thickness_coupling_k2_percent": 0.3, "largest_clamped_film_e31f_C_per_m2": 0.13, "largest_harvesting_figure_GPa": 0.1, "e_C_per_m2": {"e14": 0.13, "e36": -0.06}, "d_pC_per_N": {"d14": 2.4, "d36": -1.2}, "elastic_constants_GPa": {"C11": 113, "C12": 54.3, "C13": 58.6, "C33": 100, "C44": 52.6, "C66": 50.2}}, "ground_state": {"method": "r²SCAN", "program": "dft", "energy_above_hull_meV_per_atom": 0, "magnetic_order": "none"}, "notes_on_the_results": {"notes": ["The longitudinal e is largest in size along (x, y, z) = (0.58, 0.58, 0.58), at +0.07 C/m². Of that, −0.75 comes from the electrons with the atoms held, and +0.82 from the atoms' shifts.", "A plate's most nearly longitudinal thickness vibration has a coupling k² of under 0.1%, however the plate is cut. A shear thickness vibration's k² is up to 0.3%, with the normal along the lattice's [110].", "In a film that its substrate holds in the plane, the transverse coefficient e₃₁,f, which is the charge on its faces for a stretch in the plane, is up to 0.13 C/m² in size, with the film's normal along a. The harvesting figure e₃₁,f²/ε is up to 0.1 GPa, with the normal along a, where the film's relative permittivity is 13.3.", "In size, the largest longitudinal d is 0.7 pC/N, along (x, y, z) = (0.58, 0.58, 0.58). The largest voltage coefficient g of a plate with electrodes on its faces, which is d over the free crystal's permittivity, both along its normal, is 5.9 mV m/N, along (x, y, z) = (0.58, 0.58, 0.58). The largest shear coefficient of any cut is 2.4 pC/N in size, with the field along a, and the shear in the plane normal to the field. The crystal isn't polar, so an equal pressure on all sides gives no polarisation.", "The electrons' and the atoms' parts largely cancel, so e and the figures that follow from it are rough."]}, "run_times": {"this_property": ["r²SCAN DFPT Γ-point phonons, permittivity and Born charges with their ground state (8 atoms, 147 k-points, 256-point k-mesh for the field's response in a reduced basis): 2.2 min on 16 vCPUs (AMD EPYC).", "r²SCAN DFPT permittivity and Born charges with their ground state (8 atoms, 600 k-points, 1,152-point k-mesh for the field's response in a reduced basis): 15 min on 16 vCPUs (Intel Xeon).", "r²SCAN single point with Berry-phase polarisation, 5 runs (8 atoms, 6×6×6 k-mesh): 43 to 64 s each on 4 vCPUs (Intel Xeon), summing to 4.5 min.", "Together these used 5.0 vCPU-hours."]}}